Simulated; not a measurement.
{"formula": "Pd5Te", "space_group": "C2/m", "property": "plasma frequency and Fermi velocity", "method": {"name": "r²SCAN", "program": "The DFT code and BoltzTraP2 26.3.1", "known_error": "In our tests on 28 metals, its plasma frequencies missed the measured ones by 13% in the median and were mostly too high, most of all in the magnets Fe and FeSn, at 1.7 and 2.6 times the measured."}, "notes": ["BoltzTraP2 interpolated the bands from 608 irreducible k-points. The sums over the Fermi surface are at 300 K, without spin–orbit coupling. The plasma frequency is Drude's, unscreened. All electrons are taken to have one mean free path λ, which isn't calculated. Correlations that make electrons heavier are left out."], "caution": "The crystal's structure or ground state is in some doubt; see the notes after the results.", "values": {"plasma_frequency_eV": 4.45, "rms_fermi_velocity_1e5_m_per_s": 4.25, "resistivity_times_mean_free_path_1e-16_ohm_m2": 12.0, "lowest_plasma_frequency_eV": 3.67, "highest_plasma_frequency_eV": 5.04, "resistivity_times_mean_free_path_along_best_axis_1e-16_ohm_m2": 10.7, "resistivity_times_mean_free_path_along_worst_axis_1e-16_ohm_m2": 15.9}, "structure": {"cell": {"a": 9.335, "b": 4.458, "c": 5.48, "beta": 121.8}, "sites": [["Pd", "2a", 0, 0, 0], ["Pd", "4i", 0.3185, 0, 0.6792], ["Pd", "4i", 0.3488, 0, 0.1968], ["Te", "2c", 0, 0, 0.5]], "relaxed_in": "r²SCAN", "starting_structure": "a calculated one from the Alexandria database"}, "ground_state": {"method": "r²SCAN", "program": "dft", "energy_above_hull_meV_per_atom": 21, "magnetic_order": "none"}, "notes_on_the_results": {"notes": ["The plasma frequency is 5.04 eV at 16° from the normal to the bc plane, 4.53 along b and 3.67 at 16° from c, with a root mean square of 4.45. On their own k-mesh, these sums have 0.68 states per eV and atom at the Fermi level.", "The resistivity times λ is 10.7 × 10⁻¹⁶ Ω m² along b, 10.8 at 18° from [101] and 15.9 at 15° from [10−1], with a harmonic mean of 12.0.", "The remaining notes are on the crystal's structure and ground state.", "The crystal lies 21 meV per atom above another structure of this formula, one built by analogy with a form of Pd₅As, in space group C2/m too but with its atoms arranged differently."]}, "run_times": {"this_property": ["r²SCAN single point with band energies, 3 runs (6 atoms, 480 k-points): from 12 s (bands at 241 k-points) to 14 s (bands at 320 k-points) on 16 vCPUs (AMD EPYC), summing to 40 s.", "BoltzTraP2, band interpolation and Boltzmann transport, 2 runs (6 atoms, 5 bands): 5 s (241 irreducible k-points) and 6 s (608 irreducible k-points) on 4 vCPUs (AMD EPYC).", "Together these used 11 vCPU-minutes."]}}